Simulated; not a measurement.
{"formula": "C10H4ClNO2S2", "space_group": "Pnma", "property": "relaxed structure and formation energy", "method": {"name": "r²SCAN+rVV10", "program": "dft", "known_error": "On molecular and organic crystals with hydrogen in our tests, none with a Hubbard U, it put 14 formation energies 0.1 eV per atom below their measured enthalpies, and made volumes 5% too small, on average. Its competing phases and elements may have used any of our builds. Put on one zero, their energies agreed within 0.13 meV per atom in nine of ten, but about one magnetic run in fifty ended in another state."}, "notes": ["The hull is built from a list of measured and predicted phases of these elements, in the same method. Most of those were relaxed by a learned potential and then loosely by DFT, which in a few left the potential's cell as it was.", "The formation energy leaves out zero-point energy, which matters with so much hydrogen.", "The cohesive energy is relative to free atoms, and not to free molecules.", "An organic compound can lie far above the hull and still keep, since its bonds change only over high barriers.", "The groups are judged by their atoms' distances, and leave out bonds to metals.", "A label such as C1 counts that element's sites, in the structure's order.", "The formation energy is relative to graphite, H₂ molecules, O₂ molecules, N₂ molecules, orthorhombic S₈ and Cl₂ molecules.", "Our list of phases has no other structure of this formula, so none was compared."], "caution": "Some of these results are doubtful; see the notes after them.", "values": {"formation_energy_eV_per_atom": -0.09, "energy_above_hull_meV_per_atom": 330, "cohesive_energy_eV_per_atom": 5.31, "band_gap_eV": 1.16, "gap_is_direct": false, "least_direct_gap_eV": 1.3, "density_g_per_cm3": 1.91, "volume_Å3_per_atom": 11.74, "magnetic_order": "none", "covalent_groups_of_non_metals_per_formula_unit": {"C10H4NO2S2": 1}, "dimensions_of_bonding": 0, "is_polar": false, "nearest_neighbours_Å": {"C–H": 1.08, "C–O": 1.22, "C–N": 1.33, "C–C": 1.39, "N–S": 1.6, "C–S": 1.67, "H–Cl": 2.92}, "neighbours": {"C1, C2, C3 and C4": "1 H at 1.08 to 1.09 Å and 2 C at 1.39 Å (C–C–C 120°)", "C5 and C8": "1 O at 1.22 Å and 2 C at 1.47 to 1.54 Å", "C6": "2 C at 1.41 and 1.47 Å (123° apart) and 1 S at 1.67 Å", "C7": "1 N at 1.33 Å and 2 C at 1.41 and 1.45 Å", "C9 and C10": "3 C at 1.39 to 1.47 Å", "H1, H2, H3 and H4": "1 C at 1.08 to 1.09 Å", "O1 and O2": "1 C at 1.22 Å", "N": "1 C at 1.33 Å and 1 S at 1.60 Å (C–N–S 117°)", "S1": "1 C at 1.67 Å and 1 S at 2.05 Å (C–S–S 92°)", "S2": "1 N at 1.60 Å and 1 S at 2.05 Å (N–S–S 98°)", "Cl": "2 H at 2.92 and 2.99 Å (156° apart)"}, "lowest_mixture_of_other_formulas": [{"formula": "C", "share_of_atoms": 0.45}, {"formula": "NH4Cl", "space_group": "P-43m", "share_of_atoms": 0.3, "formation_energy_eV_per_atom": -0.706, "structure_is_from": "the Materials Project"}, {"formula": "CO2", "space_group": "Pa-3", "share_of_atoms": 0.15, "formation_energy_eV_per_atom": -1.384, "structure_is_from": "the Materials Project"}, {"formula": "S", "share_of_atoms": 0.1}], "energy_above_that_mixture_meV_per_atom": 330}, "structure": {"cell": {"a": 19.712, "b": 5.749, "c": 8.286}, "sites": [["C", "4c", 0.0074, 0.25, 0.0596], ["C", "4c", 0.0111, 0.25, 0.3962], ["C", "4c", 0.0692, 0.25, 0.1405], ["C", "4c", 0.0708, 0.25, 0.3083], ["C", "4c", 0.3174, 0.25, 0.1714], ["C", "4c", 0.3202, 0.25, 0.3488], ["C", "4c", 0.3819, 0.25, 0.4358], ["C", "4c", 0.3865, 0.25, 0.0851], ["C", "4c", 0.4469, 0.25, 0.3532], ["C", "4c", 0.4487, 0.25, 0.1832], ["H", "4c", 0.0059, 0.25, 0.9289], ["H", "4c", 0.012, 0.25, 0.527], ["H", "4c", 0.1158, 0.25, 0.0711], ["H", "4c", 0.1186, 0.25, 0.3724], ["O", "4c", 0.2644, 0.25, 0.0966], ["O", "4c", 0.3869, 0.25, 0.9383], ["N", "4c", 0.3772, 0.25, 0.5953], ["S", "4c", 0.2491, 0.25, 0.4589], ["S", "4c", 0.3028, 0.25, 0.6713], ["Cl", "4c", 0.148, 0.25, 0.7265]], "relaxed_in": "r²SCAN+rVV10", "before_relaxation": {"source": "a measured one from the Crystallography Open Database", "space_group": "Pnma", "cell": {"a": 19.62, "b": 5.894, "c": 8.422}, "sites": [["C", "4c", 0.0089, 0.25, 0.0602], ["C", "4c", 0.0118, 0.25, 0.3883], ["C", "4c", 0.0703, 0.25, 0.1397], ["C", "4c", 0.0712, 0.25, 0.3054], ["C", "4c", 0.3179, 0.25, 0.1806], ["C", "4c", 0.3205, 0.25, 0.3552], ["C", "4c", 0.3826, 0.25, 0.4389], ["C", "4c", 0.3859, 0.25, 0.0946], ["C", "4c", 0.4477, 0.25, 0.3569], ["C", "4c", 0.4491, 0.25, 0.19], ["H", "4c", 0.0084, 0.25, 0.9474], ["H", "4c", 0.0129, 0.25, 0.501], ["H", "4c", 0.1119, 0.25, 0.0818], ["H", "4c", 0.1135, 0.25, 0.3604], ["O", "4c", 0.2636, 0.25, 0.1083], ["O", "4c", 0.3862, 0.25, 0.9495], ["N", "4c", 0.3781, 0.25, 0.5978], ["S", "4c", 0.2495, 0.25, 0.4653], ["S", "4c", 0.3029, 0.25, 0.6716], ["Cl", "4c", 0.1501, 0.25, 0.7309]]}}, "measured": ["Measured at 150 K: a = 19.620 Å, b = 5.894 Å and c = 8.422 Å (Smithson et al., Dalton transactions, 2016; COD 7040221). The relaxed volume is 3.6% smaller. In the measured cell, the relaxed fractional coordinates put every atom but H within 0.10 Å of its measured place, and every H within 0.22 Å. A measured place of H is often rough, above all where it was found with X-rays, which hardly see H and put it too near the atom that it is bonded to."], "notes_on_the_results": {"notes": ["DFT reaches this structure both by itself and after a learned potential has taken the relaxation's first steps. No distortion of lower symmetry was looked for, except any that an order of spins or orbitals brings, so the crystal may be unstable against one.", "The strongest bonds, judged by their lengths, form separate C₁₀H₄O₂NS₂ groups and single Cl atoms, and the shortest contact between those is H–S at 2.67 Å. That joins two of one kind of part, and not parts of different kinds. Between atoms other than H it is O–S at 2.77 Å.", "No moments survive from a start with parallel spins.", "The band gap is indirect, from Γ to a point near k = (0.08, 0.46, 0.46). The least direct gap lies at a point near k = (0.08, 0.47, 0.46). Here k is in the reciprocal axes of the conventional cell.", "In our tests on crystals of molecules, so narrow a gap in r²SCAN+rVV10 was typically 25 to 40% narrower than HSE06's, which may itself be too narrow."]}, "run_times": {"relaxation_and_ground_state": ["The learned potential PET-MAD, first guess at the structure, which DFT may not use (80 atoms): 26 s on 4 vCPUs (AMD EPYC).", "r²SCAN+rVV10 single point, 2 runs (80 atoms, 12 k-points, spin-polarised): 25 to 37 s each on 16 vCPUs (Intel Xeon).", "r²SCAN+rVV10 relaxation, 4 runs (80 atoms): from 21 s (8 k-points, 8 steps) to 47 s (12 k-points, 11 steps) on 16 vCPUs (Intel Xeon), summing to 2.2 min.", "r²SCAN+rVV10 single point with band energies, 3 runs (80 atoms, 12 k-points): from 8 s (bands at 8 k-points) to 33 s (bands at 22 k-points) on 16 vCPUs, summing to 58 s.", "Together these used 68 vCPU-minutes."]}}